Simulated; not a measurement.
{"formula": "Ti2Se", "space_group": "C2/m", "property": "orbital make-up of the electronic states", "method": {"name": "r²SCAN, with Löwdin's projections of the states", "program": "our DFT code", "known_error": "In our tests on 61 crystals, our DFT code and VASP agreed within 0.05 eV on a centre and 1 point on a share nine times in ten, but another choice of orbitals often changes a share by 10 to 60% of itself, and typically moves a centre by 0.1 eV, or by 0.3 for an early metal's d and 0.7 for a metal's p."}, "notes": ["Our DFT code projects the states on free atoms' orbitals, made orthogonal by Löwdin's method, and our own script averages over energy, so counts and shares are approximate.", "A shell's centre is the mean energy of the middle 80% of its filled states, over all its element's atoms, and its marks are the means around their 10% and 90% points. Its count includes its share of the bonds, so a formally empty shell has one too.", "Energies are from the Fermi level, and states are counted down to −17 eV. A shell may have gaps between its marks, so its centre is a mean and needn't be a level. Weight in a distant band can pull a mark far out, and the centre too.", "Densities of states are of both spins, and are converged to about 5%, except beside narrow peaks and in dips. Those at the Fermi level are averaged over about 0.1 eV, so beside a steep edge they take in its tail.", "The rest of the states lies in shells that aren't named, such as most elements' outer s, or in no orbital, as between the atoms. Most metals' empty p shells aren't projected on, so their neighbours' counts and shares take in part of that weight.", "These states are calculated without spin–orbit coupling, which would split Se 4p.", "The remaining notes are on the crystal's structure and ground state.", "r²SCAN can give a metal moments that are too large, or that the real one lacks, and can choose the wrong order."], "caution": "The crystal's structure or ground state is in some doubt; see the notes after the results.", "values": {"filled_shells": {"Ti 3d": {"electrons_per_atom": 3.0, "centre_eV": -1.52, "lower_mark_eV": -4.7, "upper_mark_eV": -0.3}, "Se 4p": {"electrons_per_atom": 4.6, "centre_eV": -4.64, "lower_mark_eV": -6.1, "upper_mark_eV": -2.7}}, "states_at_the_fermi_level_per_eV_per_atom": 0.59, "mean_states_per_eV_per_atom_in_ranges_from_the_fermi_level": {"−1.5 to 0 eV": 0.97, "−0.3 to 0 eV": 0.67, "0 to 0.3 eV": 0.69, "0 to 1.5 eV": 0.85}, "shares_at_the_fermi_level_percent": {"Ti 3d": 91, "Se 4p": 4, "the rest": 5}, "states_at_the_fermi_level_per_eV_per_atom_of_its_element": {"Ti 3d": 0.8, "Se 4p": 0.068}}, "structure": {"cell": {"a": 13.922, "b": 3.445, "c": 9.168, "beta": 90.38}, "sites": [["Ti", "4i", 0.0812, 0, 0.4128], ["Ti", "4i", 0.2101, 0, 0.1226], ["Ti", "4i", 0.2632, 0, 0.6159], ["Ti", "4i", 0.404, 0, 0.3471], ["Se", "4i", 0.1519, 0, 0.8558], ["Se", "4i", 0.421, 0, 0.7987]], "relaxed_in": "r²SCAN", "starting_structure": "a calculated one from the Alexandria database"}, "ground_state": {"method": "r²SCAN", "program": "our DFT code", "energy_above_hull_meV_per_atom": 31, "magnetic_order": "antiferromagnetic", "kind_of_order_is_decided_in_this_method": false}, "notes_on_the_results": {"notes": ["Within 1.5 eV of the Fermi level the density of states, per eV and atom and averaged over about 0.1 eV, is highest (1.29) at −1.20 eV. It stays above half of that from −1.58 to −0.18 eV, which reaches beyond those 1.5 eV. Within 1.5 eV of the Fermi level it is lowest (0.59) at the Fermi level.", "The remaining notes are on the crystal's structure and ground state.", "The crystal lies 31 meV per atom above another structure of this formula, a measured one (COD 8103791) in space group Pnnm.", "The magnetic order is undecided, since the lowest states are too close to rank with confidence.", "In its magnetic order, a distortion strains the crystal by up to 0.3% and shifts atoms by up to 0.02 Å, which is averaged out in the structure that is given."]}, "run_times": {"this_property": ["Our DFT code, r²SCAN single point with density of states (24 atoms, 120 k-points, 770-point k-mesh for the density of states, spin-polarised): 5.4 min on 16 vCPUs (AMD EPYC)."]}}